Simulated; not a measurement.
{"step": "CH3CH* → CH3C* + H*", "face": "C54-TiSi₂(111)", "about": "Part of a network of reactions for the thermal atomic layer deposition of TiSi2 on itself. The slab was cut from the crystal at rev-vdW-DF2's lattice (a = 4.805, b = 8.267, c = 8.541 Å), and is 6.9 Å thick, with its lowest 42% of atoms held and Si outermost. In rev-vdW-DF2 it had the lowest surface energy of 26 endings of 9 low-index faces that aren't polar, each in its smallest cell, at chemical potentials midway between those of the film's equilibria with its two neighbouring solids. In rev-vdW-DF2's tests of this slab with Cl, CO and an adatom, a finer k-mesh than the energies' moved an energy of adsorption by up to 0.01 eV (1.1%), a wider cell (where the site was the same) by 0.006 eV (0.5%), and more held layers by 0.04 eV (3.5%), where the percentages are of those energies' mean size. The film is taken to be this form of the crystal, though it may grow in another, or be amorphous.", "method": "Plane-wave PAW DFT in our DFT code. rev-vdW-DF2 made the structures and vibrations, from starts that learned potentials proposed, and r²SCAN+rVV10, optB88-vdW and RPBE are single points on those structures. optB88-vdW is close kin to rev-vdW-DF2, so their agreement shows little, and RPBE has no dispersion, so it binds large fragments too weakly. A star marks what is adsorbed. Each fragment is alone in its cell on a clean face, where a film that grows is crowded and rough. Energies are electronic, with no zero-point energy unless they say so. The slab is Ti24Si48, with its lowest 30 atoms held, in a cell of 1.36 nm² by 22.5 Å, with a dipole correction. Its k-mesh is 2×2 shifted for structures and 3×3 for energies, which are extrapolated from a Gaussian smearing of 0.2 eV. Each energy had a search for lower electronic states. rev-vdW-DF2's also tested for a magnet, and the other methods have spin only where it found one. Wavenumbers are with the slab held still, so by the reduced mass the stretch of a bond to one of its atoms is too low, by up to about half where that atom is much the lighter. Reactants and products are each at their lowest found, and apart, from runs that aren't among those timed here. Atoms count as bonded within 1.22 times the sum of their covalent radii plus 0.1 Å, and hollows of different stacking aren't told apart.", "search": "The learned potential PET-MAD began 18 scans and 40 guesses with the bonds half made, and refined the lowest, which it also tried at 24 other places. Another learned potential climbed from 32 copies of the lowest tops. DFT tried 2 of the lowest paths, and a lower one may exist. Moves between sites and conformers are taken to be faster than the step. One calculator jumped between all these structures, which is the likely cause of any warning on its trajectory's energy.", "known_errors": ["Against 15 barriers of small molecules on Ru, Rh, Ir and NiAl, derived from measurements (three are those of functionals that match molecular beams, one of them RPBE), the mean absolute error was 0.41 eV (46% of the mean size) in rev-vdW-DF2, 0.50 (55%) in r²SCAN+rVV10, 0.35 (39%) in optB88-vdW and 0.16 (18%) in RPBE. On average rev-vdW-DF2 put the 7 from the gas 0.56 eV (77%) too low, the 5 splittings on the surface 0.29 eV (31%) too low and the 3 recombinations 0.28 eV (22%) too high. In rev-vdW-DF2, 29 differences between them of over 0.2 eV (0.87 on average) were 58% off, and 86% had the right sign. So rev-vdW-DF2 missed our pass mark (0.2 eV and 25%, with differences under 50% off and 85% right in sign). RPBE met it. Trends between faces are barely tested. No measured case had a halogen, a precursor or a large ligand, or was on Mo or a silicide.", "A random 162 steps were searched again on PET-MAD alone, about three times as hard and from another seed. In rev-vdW-DF2 its top was over 0.1 eV lower (about 14% of a typical barrier) in 24, and that much higher in 11. Only 10 of the lower ones were converged saddles that lead to the products, and those were at most 0.5 eV lower.", "As a test of the program alone, VASP made r²SCAN+rVV10 single points on the same structures for 1099 steps of smaller fragments without spin. Its barriers differed from our DFT code's by a mean 0.004 eV (0.6% of their mean size), and by at most 0.03."], "outcome": "The top is a saddle that was converged on DFT's forces, with a negative curvature along its mode. DFT relaxations from its two sides gave the structures before and after it. Those could stop at 0.05 eV/Å, so either may be a shelf and no true minimum.", "top_above_the_reactants_eV": {"rev-vdW-DF2": 0.59, "r²SCAN+rVV10": 0.64, "optB88-vdW": 0.63, "RPBE": 0.62, "range": "0.05 eV, 8% of their mean size (0.05 eV without RPBE)"}, "reaction_energy_eV": {"rev-vdW-DF2": 0.12, "r²SCAN+rVV10": 0.12, "optB88-vdW": 0.14, "RPBE": 0.27, "range": "0.15 eV, 92% of their mean size (0.02 eV without RPBE)", "signs": "agree"}, "rates": {"about": "By transition-state theory, at kT/h over the highest in free energy of the top and the two sides, with no tunnelling, diffusion or count of equivalent paths. Where two fragments meet, a constant is per site, and is to be multiplied by both coverages. The adsorbate's atoms vibrate harmonically on a rigid slab, with imaginary modes and those under 50 cm⁻¹ raised to that, which understates the entropy of what is loosely bound.", "°C": [200, 300, 400], "forward": {"rev-vdW-DF2_zero_point_change_to_the_top_eV": -0.14, "rev-vdW-DF2_prefactor_over_the_top_at_300_°C_per_s": "8.1e+12", "log10_rate_constant_per_s": {"rev-vdW-DF2": [8.1, 9.0, 9.6], "r²SCAN+rVV10": [7.6, 8.6, 9.3], "optB88-vdW": [7.6, 8.6, 9.3], "RPBE": [7.7, 8.7, 9.4], "range": [0.5, 0.4, 0.3], "range_without_RPBE": [0.5, 0.4, 0.3]}}, "backward": {"rev-vdW-DF2_zero_point_change_to_the_top_eV": -0.02, "rev-vdW-DF2_prefactor_over_the_top_at_300_°C_per_s": "4.4e+12", "log10_rate_constant_per_s": {"rev-vdW-DF2": [7.8, 8.6, 9.3], "r²SCAN+rVV10": [7.3, 8.3, 9.0], "optB88-vdW": [7.6, 8.5, 9.1], "RPBE": [9.0, 9.7, 10.2], "range": [1.7, 1.4, 1.2], "range_without_RPBE": [0.5, 0.3, 0.3]}}}, "in_rev-vdW-DF2": {"apart": {"CH3CH*": "C to 2 Si and 1 Ti; H to 1 Ti", "CH3C*": "C to 2 Si and 2 Ti", "H*": "H to 1 Si and 1 Ti"}, "along_the_path": {"before": {"eV_against_the_top_on_the_structures_mesh": -0.59, "parting_C1–H2_Å": 1.14, "bonded": "C to 2 Si and 1 Ti; H to 1 Ti"}, "top": {"eV_against_the_top_on_the_structures_mesh": 0.0, "parting_C1–H2_Å": 1.66, "bonded": "C to 2 Si and 1 Ti; H to 1 Si and 1 Ti"}, "after": {"eV_against_the_top_on_the_structures_mesh": -0.16, "parting_C1–H2_Å": 2.25, "bonded": "C to 2 Si and 1 Ti; H to 1 Si and 1 Ti"}}, "at_the_top": {"bonds_to_the_slab_Å": {"C1–Si(s)": [1.87, 1.92], "C1–Ti(s)": [2.21], "H2–Ti(s)": [1.8], "H2–Si(s)": [1.88]}, "own_bonds_Å": {"C1–C3": 1.52, "C3–H4": 1.1, "C3–H5": 1.1, "C3–H6": 1.1}, "bader_charge_e": -1.71, "bader_charges_e": {"C1": -1.58, "H2": -0.2, "C3": 0.05, "H4": 0.01, "H5": 0.01, "H6": 0.0}, "work_function_eV": {"clean": 4.68, "with_it": 4.46}, "d_band_centre_of_the_bonded_atoms_when_clean_eV": 1.13, "largest_move_of_a_slab_atom_Å": 0.34, "wavenumbers_cm-1": "915i 145 172 213 325 443 502 625 1007 1019 1069 1353 1427 1433 1600 2908 2964 2990", "structure_Å": "C1 0.00 0.00 0.76; H2 -0.58 -1.55 0.65; C3 -0.40 0.05 2.23; H4 -0.30 1.07 2.64; H5 0.23 -0.63 2.84; H6 -1.45 -0.26 2.35; Ti(s) 0.14 -1.36 -0.98; Si(s) -0.99 0.95 -0.58; Si(s) 1.63 0.66 0.12; Si(s) -1.44 -3.08 -0.01"}}, "run_times": ["a search for a fragment's poses with the learned potential PET-MAD (78 atoms): 192 s on 16 vCPUs (AMD EPYC).", "a search for a step's saddles with the learned potential PET-MAD (78 atoms): 424 s on 16 vCPUs (AMD EPYC).", "rev-vdW-DF2 search for a saddle and its ends in our DFT code, with the learned potential PET-MAD choosing the steps (78 atoms): 525 s on 16 vCPUs (AMD EPYC).", "rev-vdW-DF2 relaxation of a slab in our DFT code (72 atoms): 25 s on 16 vCPUs (AMD EPYC).", "rev-vdW-DF2 single point on a slab in our DFT code, with a search for lower electronic states, 3 runs (72 to 78 atoms): 15 to 328 s each on 16 vCPUs (AMD EPYC).", "r²SCAN+rVV10 single point on a slab in our DFT code, with a search for lower electronic states, 2 runs (72 to 78 atoms): 68 to 212 s each on 16 vCPUs (AMD EPYC).", "optB88-vdW single point on a slab in our DFT code, with a search for lower electronic states, 2 runs (72 to 78 atoms): 23 to 64 s each on 16 vCPUs (AMD EPYC).", "RPBE single point on a slab in our DFT code, with a search for lower electronic states, 2 runs (72 to 78 atoms): 31 to 39 s each on 16 vCPUs (AMD EPYC).", "searches for saddles and their ends with a learned potential, and not DFT (78 atoms): 10 s on one shared H100.", "rev-vdW-DF2 force constants of an adsorbate by finite differences in our DFT code (78 atoms): 649 s on 16 vCPUs (AMD EPYC)."]}